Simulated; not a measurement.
{"formula": "ZnAl2I8", "space_group": "C2/m", "property": "electric field gradients and quadrupole couplings", "method": {"name": "r²SCAN+rVV10", "program": "dft", "known_error": "In our tests on 74 crystals, 83 quadrupole couplings of various elements lay typically 10% from the measured ones, and within 25% four times in five, though small ones can be far off."}, "notes": ["The gradients are for atoms at rest. Vzz is the tensor's principal value of largest size. A coupling is the size of eQVzz/h, for the isotope's tabulated quadrupole moment Q (Stone, IAEA, INDC(NDS)-0833, 2021). A site's number counts its element's sites in the structure's order.", "Spin–orbit coupling is left out, which can move the gradients at and beside I. In our tests it moved some heavy elements' by next to nothing, and Bi's in Bi₂Se₃ by over half.", "The remaining notes are on the crystal's structure and ground state.", "The gap of a halide in r²SCAN+rVV10 is typically 25 to 35% too narrow, by our tests.", "With spin–orbit coupling a gap in r²SCAN+rVV10 is usually too narrow, so it needn't be nearer the real one than the gap without."], "caution": "Some of these results are doubtful; see the notes after them.", "values": {"sites": {"Zn": {"Vzz_1e21_V_per_m2": 3.08, "asymmetry": 0.11, "isotope": "67Zn", "quadrupole_coupling_size_MHz": 9.09, "highest_NQR_line_MHz": 2.72}, "Al": {"Vzz_1e21_V_per_m2": 1.05, "asymmetry": 0.92, "isotope": "27Al", "quadrupole_coupling_size_MHz": 3.72, "highest_NQR_line_MHz": 0.997}, "I1": {"Vzz_1e21_V_per_m2": 46.6, "asymmetry": 0.52, "Vzz_axis": "towards a neighbouring Al", "isotope": "127I", "quadrupole_coupling_size_MHz": 776, "highest_NQR_line_MHz": 222}, "I2": {"Vzz_1e21_V_per_m2": 50.9, "asymmetry": 0.0, "Vzz_axis": "towards a neighbouring Al", "isotope": "127I", "quadrupole_coupling_size_MHz": 846, "highest_NQR_line_MHz": 254}, "I3": {"Vzz_1e21_V_per_m2": -40.9, "asymmetry": 0.66, "Vzz_axis": "at 90° to its shortest bond (to Al)", "isotope": "127I", "quadrupole_coupling_size_MHz": 680, "highest_NQR_line_MHz": 190}}}, "structure": {"cell": {"a": 14.41, "b": 8.656, "c": 6.799, "beta": 90.86}, "sites": [["Zn", "2a", 0, 0, 0], ["Al", "4i", 0.1743, 0, 0.6175], ["I", "4i", 0.1735, 0, 0.243], ["I", "4i", 0.3406, 0, 0.7287], ["I", "8j", 0.0817, 0.2274, 0.763]], "relaxed_in": "r²SCAN+rVV10", "starting_structure": "a calculated one from the Alexandria database"}, "ground_state": {"method": "r²SCAN+rVV10", "program": "dft", "energy_above_hull_meV_per_atom": 27, "magnetic_order": "none"}, "notes_on_the_results": {"notes": ["By Löwdin's projections, I1's p orbital along the axis of Vzz holds 1.54 electrons, and the two across it 1.88 each on average; I2's p orbital along the axis of Vzz holds 1.52 electrons, and the two across it 1.90 each on average; I3's p orbital along the axis of Vzz holds 1.92 electrons, and the two across it 1.68 each on average. These counts move charge from anions to cations, so they compare only between sites with like neighbours, and to about 0.03 electron. In our tests such counts followed large changes of a gradient, but not always those of about 10%.", "Where the asymmetry is near 1, Vzz's sign and axis say little.", "The remaining notes are on the crystal's structure and ground state.", "The crystal's relaxation moved far from the starting structure."]}, "run_times": {"this_property": ["r²SCAN+rVV10 single point with electric field gradients (11 atoms, 90 k-points): 20 s on 16 vCPUs (Intel Xeon).", "r²SCAN+rVV10 single point (11 atoms, 90 k-points): 18 s on 16 vCPUs (Intel Xeon).", "Together these used 10 vCPU-minutes."]}}